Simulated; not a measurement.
{"formula": "LaCoSn3", "space_group": "I4mm", "property": "optical response and colour of a metal", "method": {"name": "r²SCAN", "program": "dft", "known_error": "In our tests on 21 metals, its reflectance near 633 nm missed the measured one by 4 percentage points in the median, but by 19 to 28 in copper, TiN and AuAl₂, and in an earlier test by 38 in VN."}, "notes": ["The spectrum is that of independent particles, without local fields or spin–orbit coupling. The free electrons' damping isn't calculated, but taken as 0.1 eV. The transitions between bands are smeared by 0.1 eV, and their lifetimes, which would smooth peaks and dips, are left out.", "A reflectance is a flat surface's at normal incidence, and the colour is that of its mirror reflection in daylight. They and ε are means over polarisations. The film is free-standing and has that mean ε, and the sunlight is AM1.5G. The sphere is far smaller than the wavelength, and a value for a range is a mean over photon energy. The dip is the lowest clear local minimum from 390 to 750 nm, and its place is only rough.", "r²SCAN misplaces the f levels of La, so the transitions from or to them are unreliable.", "The lowest plasmon is taken as the first energy at which ε₁ rises through zero with an ε₂ under 2, or under 5 if that zero is sharp. The strongest peak of energy loss can lie far higher. Over 8 eV ε₁ often grazes zero, so the plasmon can be many eV wide, and another zero could have counted. Its energy hasn't been tested against measurement.", "The remaining notes are on the crystal's structure and ground state.", "r²SCAN puts the magnetic metals Cr, Fe and Co too low in energy beside many of their compounds, so one that has been made can seem unstable, most of all where that element is among its competing phases. r²SCAN puts grey tin, the reference for Sn, about 0.1 eV per atom too far below white tin, the metal (against the real difference in Mehl et al., arXiv:2010.07168). So a metal's formation energy can be about 0.1 eV too high for each Sn atom, as our fit to measured intermetallics also finds, with a wide scatter. That changes its energy above the hull only where elemental Sn is a competing phase."], "structure": {"cell": {"a": 4.705, "c": 10.726}, "sites": [["La", "2a", 0, 0, 0], ["Co", "2a", 0, 0, 0.3207], ["Sn", "2a", 0, 0, 0.5476], ["Sn", "4b", 0, 0.5, 0.2394]], "relaxed_in": "r²SCAN", "starting_structure": "a calculated one from the Alexandria database"}, "values": {"unscreened_plasma_energy_of_free_electrons_eV": 3.04, "least_unscreened_plasma_energy_over_polarisations_eV": 2.97, "polarisation_of_plasmon_and_onset": "none, as they are those of the mean ε", "lowest_plasmon_eV": 13.68, "interband_onset_eV": null, "reflectance_percent": {"450 nm": 50, "550 nm": 53, "633 nm": 58, "650 nm": 59}, "permittivity_at_633_nm": {"ε1": -1.4, "ε2": 24}, "dip_in_reflectance": {"wavelength_nm": 470, "reflectance_percent": 49}, "interband_ε2": {"0.5 eV": 53, "0.75 eV": 28, "1 eV": 37, "1.25 eV": 38, "1.5 eV": 29, "2 eV": 23, "3 eV": 18, "5 eV": 9.4}, "plasmonic_quality_−ε1/ε2_at_633_nm": 0.06, "colour_CIELAB": {"L*": 78, "a*": 2, "b*": 3, "C*": 4}, "sunlight_absorbed_by_an_opaque_piece_percent": 43, "daylight_through_a_10_nm_film_percent": 22, "width_of_hyperbolic_range_eV": 0.0, "absorption_of_a_small_sphere_in_water_um2_per_um3": {"400 to 700 nm": 13, "700 to 1350 nm": 4.0}, "mean_interband_ε2_from_800_to_2500_nm": 35}, "ground_state": {"method": "r²SCAN", "program": "dft", "energy_above_hull_meV_per_atom": 16, "magnetic_order": "none"}, "notes_on_the_results": {"notes": ["The free electrons' plasma energy is 3.04 eV (3.1 across c and 3.0 along c). The mean ε₁ first rises through zero at 0.68 eV, but with an ε₂ of 35 that is too damped to count as a plasmon. The lowest zero that is sharp, or has little loss, is the plasmon at 13.68 eV.", "Up to 8 eV, the mean ε₂ of the transitions between bands has a local peak of 42 at 1.1 eV. It is already over 1 at 0.3 eV, the lowest energy that is looked at, so no onset is given. A clear window, in which it stays under 1 just above the plasmon, is looked for only where the plasmon lies under 5 eV.", "The absorption of a small sphere of it in water has no strong, clear peak between 0.5 and 5 eV, but rises to 54 μm² per μm³ by 5 eV. The sphere's plasmon needs ε₁ near −3.5 and a small ε₂.", "From 0.40 eV to 0.73 eV, ε₁ is negative for one polarisation and positive for another, and that is the widest of several such stretches. But to count as hyperbolic it has to be larger in size than ε₂ in both, and no such range is 0.05 eV wide. Within that stretch it comes nearest at 0.63 eV, where ε is −13 + 38i across c and 14 + 45i along c."]}, "run_times": {"this_property": ["r²SCAN single point with independent-particle optics (5 atoms, 512 k-points, 87 bands, k·p interpolation between the k-points): 85 s on 4 vCPUs (AMD EPYC)."]}}